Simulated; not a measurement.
{"formula": "Na4Y3ScO8", "space_group": "R-3m", "property": "spin–orbit splittings at the band edges", "method": {"name": "r²SCAN with spin–orbit coupling", "program": "dft", "known_error": "In our tests on 11 semiconductors with no atom heavier than tellurium, r²SCAN's split-off energies were typically 5% under the measured ones (in Carrier and Wei, arXiv:cond-mat/0403409), while its gaps are usually too narrow, and its spin splittings have had only one test against measurement (Sakano et al., arXiv:1205.3005)."}, "notes": ["The bands, and so the gap, were made self-consistent with spin–orbit coupling, with no atom moved.", "The crystal has an inversion, which with time reversal keeps every level twofold, so no band's spins are split.", "The remaining notes are on the crystal's structure and ground state.", "The gap in r²SCAN is typically 20 to 30% too narrow, by our tests."], "values": {"r²SCAN_gap_without_the_coupling_eV": 4.76, "r²SCAN_gap_with_the_coupling_eV": 4.74, "valence_top_at": "Γ", "conduction_bottom_at": "Γ", "valence_spin_splitting_meV": 0, "valence_spin_splitting_coefficient_α_eV_Å": 0, "conduction_spin_splitting_meV": 0, "conduction_spin_splitting_coefficient_α_eV_Å": 0}, "structure": {"cell": {"a": 6.687, "c": 16.42}, "sites": [["Na", "3a", 0, 0, 0], ["Na", "9e", 0.5, 0, 0], ["Y", "9d", 0.5, 0, 0.5], ["Sc", "3b", 0, 0, 0.5], ["O", "6c", 0, 0, 0.2381], ["O", "18h", 0.1602, 0.8398, 0.5698]], "relaxed_in": "r²SCAN", "starting_structure": "a calculated one from the Alexandria database"}, "ground_state": {"method": "r²SCAN", "program": "dft", "energy_above_hull_meV_per_atom": 26, "magnetic_order": "none"}, "notes_on_the_results": {"notes": ["Without the coupling, neither edge is a threefold level that lies clear of the other bands, so no split-off energy is given."]}, "run_times": {"this_property": ["r²SCAN+SOC single point with band energies (16 atoms, 50 k-points, with a search for the band edges over many further k-points): 9 s on 16 vCPUs (Intel Xeon)."]}}